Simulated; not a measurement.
{"formula": "Co2Rh4Pt3", "space_group": "C2/m", "property": "plasma frequency and Fermi velocity", "method": {"name": "r²SCAN", "program": "The DFT code and BoltzTraP2 26.3.1", "known_error": "In our tests on 28 metals, its plasma frequencies missed the measured ones by 13% in the median and were mostly too high, most of all in the magnets Fe and FeSn, at 1.7 and 2.6 times the measured."}, "notes": ["BoltzTraP2 interpolated the bands from 10432 irreducible k-points. The sums over the Fermi surface are at 300 K, without spin–orbit coupling. The plasma frequency is Drude's, unscreened. All electrons are taken to have one mean free path λ, which isn't calculated. Correlations that make electrons heavier are left out.", "These are the figures of the magnetic order that is given, and can change much with that order.", "The remaining notes are on the crystal's structure and ground state.", "r²SCAN puts the magnetic metals Cr, Fe and Co too low in energy beside many of their compounds, so one that has been made can seem unstable, most of all where that element is among its competing phases.", "r²SCAN can give a metal moments that are too large, or that the real one lacks, and can choose the wrong order."], "structure": {"cell": {"a": 11.387, "b": 3.829, "c": 6.004, "beta": 108.22}, "sites": [["Co", "4i", 0.3276, 0, 0.9976], ["Rh", "4i", 0.2218, 0, 0.3249], ["Rh", "4i", 0.4426, 0, 0.6718], ["Pt", "2a", 0, 0, 0], ["Pt", "4i", 0.115, 0, 0.6737]], "relaxed_in": "r²SCAN", "starting_structure": "a calculated one from the Alexandria database"}, "values": {"plasma_frequency_eV": 4.7, "rms_fermi_velocity_1e5_m_per_s": 3.43, "resistivity_times_mean_free_path_1e-16_ohm_m2": 8.7, "lowest_plasma_frequency_eV": 4.05, "highest_plasma_frequency_eV": 5.16, "resistivity_times_mean_free_path_along_best_axis_1e-16_ohm_m2": 7.48, "resistivity_times_mean_free_path_along_worst_axis_1e-16_ohm_m2": 11.5, "spin_polarisation_of_current_percent": -2}, "ground_state": {"method": "r²SCAN", "program": "dft", "energy_above_hull_meV_per_atom": 37, "magnetic_order": "ferromagnetic"}, "notes_on_the_results": {"notes": ["The plasma frequency is 5.16 eV at 12° from a, 4.82 along b and 4.05 at 12° from the normal to the ab plane, with a root mean square of 4.70.", "The resistivity times λ is 7.48 × 10⁻¹⁶ Ω m² at 9° from a, 8.06 along b and 11.5 at 9° from the normal to the ab plane, with a harmonic mean of 8.70.", "The mean plasma frequency is 3.28 eV for the majority spin and 3.36 eV for the minority spin, which add in squares. In these sums the two spins have 0.43 and 0.56 states per eV and atom, with root-mean-square velocities of 3.62 and 3.27 × 10⁵ m/s. With one relaxation time, the current's spin polarisation is 2%, in favour of the minority spin."]}, "run_times": {"this_property": ["r²SCAN single point with band energies, 41 runs (9 atoms, 864 k-points, spin-polarised): from 25 s (bands at 180 k-points) to 44 s (bands at 435 k-points) on 16 vCPUs (AMD EPYC), summing to 26 min.", "BoltzTraP2, band interpolation and Boltzmann transport, 3 runs (9 atoms, 21 bands): from 8 s (180 irreducible k-points) to 19 s (1,313 irreducible k-points) on 4 vCPUs (Intel Xeon), summing to 40 s.", "BoltzTraP2, band interpolation and Boltzmann transport, 2 runs (9 atoms, 21 bands): 36 s (3,350 irreducible k-points) and 5.0 min (10,432 irreducible k-points) on 32 vCPUs.", "Together these used 9.9 vCPU-hours."]}}